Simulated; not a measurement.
{"formula": "HgFe2Cl8", "space_group": "C2/m", "property": "refractive index and optical absorption", "method": {"name": "r²SCAN+U+rVV10 by independent particles, moved to HSE06's gap, without excitons, local fields, phonons or spin–orbit coupling", "program": "dft", "known_error": "We have no test on magnets, and in our tests on 54 other crystals with direct gaps over 1.2 eV, it missed the refractive index measured below the gap by 3% on average."}, "notes": ["In a magnet one shift for all transitions is crude, and those within an ion's own shell, which colour many such crystals, are missing. Local fields would lower the index and the absorption most for light polarised perpendicular to its chains. If p, d or f levels of Hg form a band edge, spin–orbit coupling mixes them, which can brighten a weak or forbidden transition, though not one that parity forbids.", "The onsets share the error of HSE06's gap. In our tests on 44 magnetic insulators of 3d metals, HSE06 missed the measured gap, mostly an edge of absorption, by 0.7 eV on average, and was usually too wide.", "The remaining notes are on the crystal's structure and ground state.", "In our tests on five chlorides and bromides, the gap in r²SCAN with a U was up to 1.5 eV too narrow.", "r²SCAN+U+rVV10 can choose the wrong magnetic order, or give one to a crystal that really has none."], "values": {"refractive_index_at_long_wavelengths": 1.92, "electronic_permittivity": 3.67, "refractive_index_at_589_nm": 2.01, "refractive_index_at_589_nm_by_polarisation": {"along b": 1.9, "at 3° from c": 2.03, "nearly perpendicular to the bc plane": 2.09}, "birefringence_at_long_wavelengths": 0.146, "birefringence_at_589_nm": 0.189, "abbe_number": 12, "onset_of_direct_absorption_at_1_per_μm_eV": 3.38, "onset_above_band_gap_eV": 0.15, "onset_of_direct_absorption_at_10_per_μm_eV": 3.56, "direct_absorption_at_589_nm_per_μm": 0, "efficiency_of_an_ideal_solar_cell_0.5_μm_thick_by_direct_absorption_percent": 1.8}, "structure": {"cell": {"a": 12.952, "b": 7.408, "c": 6.156, "beta": 95.43}, "sites": [["Hg", "2a", 0, 0, 0], ["Fe", "4i", 0.181, 0, 0.6303], ["Cl", "4i", 0.1769, 0, 0.2674], ["Cl", "4i", 0.3417, 0, 0.7554], ["Cl", "8j", 0.0918, 0.2348, 0.7483]], "relaxed_in": "r²SCAN+U+rVV10 (U = 2.5 eV on Fe)", "starting_structure": "a calculated one from the Alexandria database"}, "ground_state": {"method": "r²SCAN+U+rVV10", "program": "dft", "energy_above_hull_meV_per_atom": 71, "magnetic_order": "antiferromagnetic"}, "notes_on_the_results": {"notes": ["Every transition is moved up by 0.85 eV, which makes the least direct gap 3.23 eV, as in HSE06. That is also its band gap.", "The transition across r²SCAN+U+rVV10's least direct gap is forbidden or nearly so: its Kane energy 2|p|²/m is under 0.01 eV. The first transition at that point whose mean Kane energy is 1 eV or more lies 2.21 eV higher.", "The polarisations' onsets lie close together: their spread, from where one reaches 1 per μm to where all do, is 0.07 eV.", "Up to 10 eV, the mean ε₂, smoothed by 0.1 eV, has peaks of 4.6 at 3.8 eV, 3.3 at 5.8 eV and 2.2 at 6.9 eV."]}, "run_times": {"this_property": ["HSE06 single point with band energies (22 atoms, 18 k-points, bands at 5 k-points, spin-polarised): 58 s on 32 vCPUs (Intel Xeon).", "r²SCAN+U+rVV10 single point with independent-particle optics (22 atoms, 72 k-points, 36-point k-mesh for the optics, 234 bands, k·p interpolation between the k-points, spin-polarised): 3.7 min on 16 vCPUs (Intel Xeon).", "r²SCAN+U+rVV10 single point with independent-particle optics (22 atoms, 72 k-points, 1 k-point for the optics, 60 empty bands, spin-polarised): 72 s on 16 vCPUs (Intel Xeon).", "Together these used 1.8 vCPU-hours."]}}